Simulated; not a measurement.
{"material": "Ni(001) on LaScO₃(001) (orthorhombic perovskite structure)", "family": "metal films on oxides and halides", "design": {"metal": "Ni(001)", "substrate": "LaScO3(001)"}, "interface": "Ni(001) on LaScO₃(001) (orthorhombic perovskite structure)", "metal_structure": "fcc", "model": "A clean film on a clean face, at 0 K. It is strained to a common cell with at least six of its atoms to a layer, and never to a smaller one or a multiple of that, even where the two lattices match, so it usually meets the face at many different sites. The work of adhesion is the work to part them, or twice the metal's surface energy if that is less. The contact angle follows from it by the Young–Dupré equation.", "method": "r²SCAN+rVV10 with PAW at 450 eV, in the DFT code. The learned potential PET-MAD searched for the face's reconstruction and the film's placing, and DFT relaxed the lowest that it found, with the ceramic's lower half held and the film's outer layers rigid. There is no dipole correction. Each material's crystal and surface energy, and an insulator's band edges, were calculated once beforehand, and aren't among this design's timed runs.", "check_against_measurements": {"summary": "The work of adhesion was compared with published wetting, mostly read at second hand (Harding 1970, Ogino 1973, Li 1992, Gladkikh 2015, and others). Nearly all is of liquid drops, whose works were divided by 0.78, the median ratio of the liquids' measured tensions to the calculated surface energies. On 46 pairs, changes were 0.73 J/m² off, against 0.84 for predicting none, but changes of substrate alone were no better than predicting none, and Fe, Co and Ni on silica came out about 1 J/m² too low. So the least change is supported only for a change of metal. A single contact angle, fitted to all pairs, does better, at 0.60. Pairs that reacted in the laboratory were left out, though some are allowed here, such as Ti on MgO. The angle was not scored, and the height and the barrier are unchecked. Three pairs that were found later, on Y₂O₃ and BaTiO₃, were missed by 0.4 to 0.6 J/m², and leave those figures nearly as they are. Only 16 of the listed crystals were compared, so the rest are unchecked, as are films of Sb, Bi and compounds.", "properties": {"work of adhesion": {"bar": "missed, with an error in a change of 0.73 J/m² where at most 0.45 was allowed, and 73% of signs right where 80% were needed", "least_change_taken_as_resolved": "0.8 J/m²"}}, "failed": {"a work of adhesion's change between two substrates": "an error in a change of 0.68 J/m², against a bar of 0.45 and 0.60 for predicting no change"}}, "warnings": ["The pair was screened for reactions by a potential with no spin, which can miss this metal's."], "caution": "Some of these results are doubtful; see the notes after them.", "work_of_adhesion_J_per_m2": 1.88, "work_to_part_J_per_m2": 1.88, "work_to_part_before_sides_relax_J_per_m2": 2.42, "work_to_part_by_PET_MAD_J_per_m2": 1.45, "given_back_as_sides_relax_J_per_m2": {"film": 0.15, "ceramic": 0.4}, "contact_angle_degrees": 111, "metal_surface_energy_J_per_m2": 2.91, "ceramic_surface_energy_mean_of_both_faces_J_per_m2": 1.52, "first_layer_above_highest_ceramic_atom_angstrom": 1.52, "first_layer_to_nearest_ceramic_atom": {"Ni–O": {"least_angstrom": 1.87, "mean_angstrom": 2.43, "film_atoms": 15, "film_atoms_near_the_least": 9, "near_means_within_angstrom": 0.35}, "Ni–La": {"least_angstrom": 2.78, "mean_angstrom": 3.32, "film_atoms": 15, "film_atoms_near_the_least": 6, "near_means_within_angstrom": 0.35}, "Ni–Sc": {"least_angstrom": 2.73, "mean_angstrom": 3.29, "film_atoms": 15, "film_atoms_near_the_least": 7, "near_means_within_angstrom": 0.35}}, "in_the_top_angstrom_of_a_cell_of_the_bare_face": "3 O, 2 La and 2 Sc", "area_angstrom2": 93.2, "film_principal_strains": [0.0538, -0.0182], "angle_as_laid_between_film_shortest_in_plane_bond_and_face_shortest_repeat_degrees": 25.0, "k_mesh": [5, 2, 1], "electron_barrier_with_HSE06_edges_eV": 2.28, "ceramic_HSE06_gap_on_its_mesh_eV": 5.86, "barrier_range_over_the_middle_atoms_eV": 0.44, "barrier_definition": "The bulk's HSE06 conduction edge, lined up on the electrostatic potential at the slab's middle atoms, less the slab's r²SCAN+rVV10 Fermi level. The range is the span of those atoms' line-ups. That span is between single sites of a thin, relaxed slab, and isn't the mean's error. In 173 test designs the innermost atoms alone moved the mean by at most about 0.25 eV.", "bulk_HSE06_and_r2SCAN_edges_seconds_on_16_CPUs": 309, "crystals": ["LaScO₃ is indexed in Pnma, with a = 5.776 Å, b = 8.071 Å, c = 5.665 Å, as DFT relaxed it. It started from the Crystallography Open Database's entry 1532823, which PET-MAD relaxed first."], "structure_relaxed_by_PET_MAD": {"cell_angstrom": [[5.776, 0.0, 0.0], [0.0, 16.143, 0.0], [0.0, 0.0, 28.032]], "elements": ["O", "O", "O", "O", "O", "O", "La", "La", "Sc", "Sc", "Sc", "Sc", "La", "La", "O", "O", "O", "O", "O", "O", "O", "O", "O", "O", "O", "O", "La", "La", "Sc", "Sc", "Sc", "Sc", "La", "La", "O", "O", "O", "O", "O", "O", "O", "O", "O", "O", "O", "O", "La", "La", "Sc", "Sc", "Sc", "Sc", "La", "La", "O", "O", "O", "O", "O", "O", "O", "O", "O", "O", "O", "O", "La", "La", "Sc", "Sc", "Sc", "Sc", "La", "La", "O", "O", "O", "O", "O", "O", "Ni", "Ni", "Ni", "Ni", "Ni", "Ni", "Ni", "Ni", "Ni", "Ni", "Ni", "Ni", "Ni", "Ni", "Ni", "Ni", "Ni", "Ni", "Ni", "Ni", "Ni", "Ni", "Ni", "Ni", "Ni", "Ni", "Ni", "Ni", "Ni", "Ni", "Ni", "Ni", "Ni", "Ni", "Ni", "Ni", "Ni", "Ni", "Ni", "Ni", "Ni", "Ni", "Ni", "Ni", "Ni", "Ni", "Ni", "Ni", "Ni", "Ni", "Ni", "Ni", "Ni", "Ni", "Ni", "Ni", "Ni", "Ni", "Ni", "Ni"], "positions_angstrom": [[3.713, 4.114, 5.5], [3.713, 12.186, 5.5], [3.713, 8.003, 5.502], [3.713, 16.075, 5.502], [0.271, 2.022, 5.806], [0.271, 10.094, 5.806], [2.697, 6.058, 6.321], [2.697, 14.129, 6.321], [5.529, 0.083, 6.372], [5.529, 8.155, 6.372], [5.529, 3.96, 6.371], [5.529, 12.032, 6.371], [2.684, 2.023, 6.149], [2.684, 10.094, 6.149], [0.149, 6.058, 6.53], [0.149, 14.13, 6.53], [1.631, 3.757, 7.514], [1.631, 11.828, 7.514], [1.63, 0.295, 7.516], [1.63, 8.366, 7.516], [4.666, 3.684, 8.126], [4.666, 11.755, 8.126], [4.666, 0.357, 8.128], [4.666, 8.428, 8.128], [3.124, 6.056, 8.607], [3.124, 14.128, 8.607], [0.253, 2.021, 9.157], [0.253, 10.093, 9.157], [2.876, 16.142, 9.166], [2.876, 8.07, 9.166], [2.877, 4.042, 9.165], [2.877, 12.114, 9.165], [5.584, 6.056, 9.18], [5.584, 14.127, 9.18], [2.703, 2.02, 9.693], [2.703, 10.092, 9.693], [1.18, 4.453, 10.339], [1.18, 12.525, 10.339], [1.18, 7.654, 10.339], [1.18, 15.725, 10.339], [4.081, 4.484, 10.851], [4.052, 12.512, 10.879], [4.057, 7.672, 10.888], [4.062, 15.699, 10.863], [5.563, 2.01, 11.516], [5.567, 10.09, 11.523], [2.673, 6.021, 11.99], [2.648, 14.143, 11.96], [5.743, 16.128, 12.026], [5.784, 8.046, 12.009], [5.766, 4.049, 12.015], [5.764, 12.126, 12.006], [3.105, 2.011, 12.083], [3.114, 10.078, 12.024], [0.24, 6.056, 12.564], [0.225, 14.121, 12.545], [1.773, 3.665, 13.08], [1.716, 11.651, 13.185], [1.678, 0.381, 13.186], [1.753, 8.501, 13.197], [4.526, 3.645, 13.683], [4.609, 11.848, 13.73], [4.508, 0.314, 13.739], [4.644, 8.368, 13.735], [3.107, 6.072, 14.404], [3.007, 14.113, 14.369], [5.921, 2.042, 14.805], [5.854, 10.096, 14.796], [2.762, -0.014, 14.895], [2.896, 8.12, 14.871], [2.819, 4.029, 14.87], [2.832, 12.087, 14.832], [5.579, 6.127, 14.906], [5.505, 14.096, 14.866], [2.621, 1.993, 15.319], [3.185, 10.124, 15.352], [0.914, 4.222, 15.556], [1.024, 12.21, 15.914], [1.166, 8.022, 15.97], [0.836, 15.928, 15.915], [8.258, 1.903, 17.225], [5.664, 0.722, 17.367], [9.219, -0.348, 17.535], [6.856, 4.065, 17.376], [10.378, 2.968, 17.455], [7.92, 7.154, 17.415], [5.593, 6.128, 17.65], [9.194, 5.067, 17.493], [6.723, 9.294, 17.433], [10.226, 8.209, 17.467], [7.973, 12.626, 17.4], [5.65, 11.582, 17.344], [9.202, 10.397, 17.226], [6.941, 14.813, 17.444], [10.226, 13.674, 17.508], [9.791, 1.325, 19.086], [7.47, 0.296, 19.092], [5.139, -0.856, 19.138], [8.549, 3.423, 19.086], [6.317, 2.374, 19.042], [9.637, 6.694, 19.149], [7.415, 5.58, 19.138], [5.099, 4.485, 19.169], [8.562, 8.864, 19.079], [6.238, 7.766, 19.175], [9.672, 11.998, 19.054], [7.384, 10.953, 19.055], [5.079, 9.933, 19.061], [8.535, 14.186, 19.133], [6.246, 13.147, 19.105], [7.986, 1.834, 20.798], [5.676, 0.758, 20.798], [9.141, -0.318, 20.798], [6.831, 3.987, 20.798], [10.297, 2.911, 20.798], [7.986, 7.215, 20.798], [5.676, 6.139, 20.798], [9.141, 5.063, 20.798], [6.831, 9.368, 20.798], [10.297, 8.292, 20.798], [7.986, 12.596, 20.798], [5.676, 11.52, 20.798], [9.141, 10.444, 20.798], [6.831, 14.749, 20.798], [10.297, 13.672, 20.798], [9.719, 1.296, 22.532], [7.409, 0.22, 22.532], [5.098, -0.856, 22.532], [8.564, 3.449, 22.532], [6.254, 2.373, 22.532], [9.719, 6.677, 22.532], [7.409, 5.601, 22.532], [5.098, 4.525, 22.532], [8.564, 8.83, 22.532], [6.254, 7.754, 22.532], [9.719, 12.058, 22.532], [7.409, 10.982, 22.532], [5.098, 9.906, 22.532], [8.564, 14.211, 22.532], [6.254, 13.134, 22.532]]}, "structure_relaxed_by_DFT": {"cell_angstrom": [[5.776, 0.0, 0.0], [0.0, 16.143, 0.0], [0.0, 0.0, 28.032]], "elements": ["O", "O", "O", "O", "O", "O", "La", "La", "Sc", "Sc", "Sc", "Sc", "La", "La", "O", "O", "O", "O", "O", "O", "O", "O", "O", "O", "O", "O", "La", "La", "Sc", "Sc", "Sc", "Sc", "La", "La", "O", "O", "O", "O", "O", "O", "O", "O", "O", "O", "O", "O", "La", "La", "Sc", "Sc", "Sc", "Sc", "La", "La", "O", "O", "O", "O", "O", "O", "O", "O", "O", "O", "O", "O", "La", "La", "Sc", "Sc", "Sc", "Sc", "La", "La", "O", "O", "O", "O", "O", "O", "Ni", "Ni", "Ni", "Ni", "Ni", "Ni", "Ni", "Ni", "Ni", "Ni", "Ni", "Ni", "Ni", "Ni", "Ni", "Ni", "Ni", "Ni", "Ni", "Ni", "Ni", "Ni", "Ni", "Ni", "Ni", "Ni", "Ni", "Ni", "Ni", "Ni", "Ni", "Ni", "Ni", "Ni", "Ni", "Ni", "Ni", "Ni", "Ni", "Ni", "Ni", "Ni", "Ni", "Ni", "Ni", "Ni", "Ni", "Ni", "Ni", "Ni", "Ni", "Ni", "Ni", "Ni", "Ni", "Ni", "Ni", "Ni", "Ni", "Ni"], "positions_angstrom": [[3.713, 4.114, 5.5], [3.713, 12.186, 5.5], [3.713, 8.003, 5.502], [3.713, 16.075, 5.502], [0.271, 2.022, 5.806], [0.271, 10.094, 5.806], [2.697, 6.058, 6.321], [2.697, 14.129, 6.321], [5.529, 0.083, 6.372], [5.529, 8.155, 6.372], [5.529, 3.96, 6.371], [5.529, 12.032, 6.371], [2.684, 2.023, 6.149], [2.684, 10.094, 6.149], [0.149, 6.058, 6.53], [0.149, 14.13, 6.53], [1.631, 3.757, 7.514], [1.631, 11.828, 7.514], [1.63, 0.295, 7.516], [1.63, 8.366, 7.516], [4.666, 3.684, 8.126], [4.666, 11.755, 8.126], [4.666, 0.357, 8.128], [4.666, 8.428, 8.128], [3.124, 6.056, 8.607], [3.124, 14.128, 8.607], [0.253, 2.021, 9.157], [0.253, 10.093, 9.157], [2.876, 16.142, 9.166], [2.876, 8.07, 9.166], [2.877, 4.042, 9.165], [2.877, 12.114, 9.165], [5.584, 6.056, 9.18], [5.584, 14.127, 9.18], [2.703, 2.02, 9.693], [2.703, 10.092, 9.693], [1.18, 4.453, 10.339], [1.18, 12.525, 10.339], [1.18, 7.654, 10.339], [1.18, 15.725, 10.339], [4.084, 4.488, 10.838], [4.052, 12.51, 10.872], [4.058, 7.681, 10.886], [4.061, 15.705, 10.852], [5.588, 2.012, 11.518], [5.601, 10.091, 11.53], [2.678, 6.022, 11.993], [2.652, 14.146, 11.968], [5.739, 16.13, 12.018], [5.783, 8.047, 12.004], [5.762, 4.053, 12.012], [5.764, 12.132, 11.998], [3.105, 2.01, 12.087], [3.14, 10.084, 12.042], [0.206, 6.06, 12.566], [0.189, 14.122, 12.54], [1.766, 3.676, 13.073], [1.724, 11.68, 13.16], [1.674, 0.37, 13.173], [1.75, 8.494, 13.185], [4.514, 3.639, 13.659], [4.61, 11.816, 13.722], [4.496, 0.329, 13.713], [4.648, 8.417, 13.734], [3.099, 6.076, 14.381], [2.998, 14.126, 14.355], [5.934, 2.043, 14.764], [6.004, 10.112, 14.726], [2.745, -0.01, 14.886], [2.902, 8.124, 14.855], [2.812, 4.033, 14.857], [2.835, 12.103, 14.823], [5.605, 6.136, 14.904], [5.517, 14.101, 14.857], [2.589, 2.0, 15.29], [2.968, 10.13, 15.315], [0.911, 4.226, 15.548], [1.016, 12.234, 15.878], [1.154, 8.002, 15.938], [0.818, 15.931, 15.879], [8.254, 1.88, 17.251], [5.64, 0.741, 17.393], [9.216, -0.344, 17.58], [6.864, 4.053, 17.406], [10.367, 2.946, 17.523], [7.953, 7.138, 17.424], [5.608, 6.117, 17.688], [9.194, 5.051, 17.535], [6.711, 9.291, 17.459], [10.24, 8.212, 17.538], [7.989, 12.627, 17.427], [5.643, 11.558, 17.37], [9.213, 10.389, 17.22], [6.945, 14.811, 17.464], [10.231, 13.667, 17.568], [9.78, 1.31, 19.133], [7.47, 0.285, 19.126], [5.142, -0.859, 19.161], [8.552, 3.42, 19.13], [6.311, 2.368, 19.091], [9.643, 6.678, 19.181], [7.416, 5.581, 19.18], [5.104, 4.487, 19.202], [8.556, 8.853, 19.107], [6.243, 7.757, 19.196], [9.67, 12.002, 19.101], [7.389, 10.951, 19.087], [5.075, 9.923, 19.104], [8.529, 14.191, 19.179], [6.25, 13.148, 19.133], [7.989, 1.829, 20.867], [5.679, 0.753, 20.867], [9.144, -0.323, 20.867], [6.834, 3.982, 20.867], [10.3, 2.906, 20.867], [7.989, 7.21, 20.867], [5.679, 6.134, 20.867], [9.144, 5.058, 20.867], [6.834, 9.363, 20.867], [10.3, 8.286, 20.867], [7.989, 12.591, 20.867], [5.679, 11.515, 20.867], [9.144, 10.439, 20.867], [6.834, 14.744, 20.867], [10.3, 13.667, 20.867], [9.722, 1.291, 22.6], [7.412, 0.215, 22.6], [5.101, -0.861, 22.6], [8.567, 3.444, 22.6], [6.256, 2.368, 22.6], [9.722, 6.672, 22.6], [7.412, 5.596, 22.6], [5.101, 4.52, 22.6], [8.567, 8.825, 22.6], [6.256, 7.748, 22.6], [9.722, 12.053, 22.6], [7.412, 10.977, 22.6], [5.101, 9.901, 22.6], [8.567, 14.206, 22.6], [6.256, 13.129, 22.6]]}, "notes_on_the_results": {"warnings": ["The ceramic's top, from which the height is taken, is at its highest O, and 0.25 Å above the bare face's. Of the atoms in its outer 1 Å, 3 of 6 O have risen by 0.19 to 0.25 Å, 1 of 6 O has sunk by 0.14 Å and 2 of 4 La have sunk by 0.26 to 0.30 Å. The rest have kept their heights within 0.1 Å."]}, "run_times": ["search of a film's placings with PET-MAD (140 atoms): 162 s on 16 vCPUs (AMD EPYC).", "r²SCAN+rVV10 relaxation of a slab (140 atoms): 1,180 s on 60 vCPUs (AMD EPYC).", "r²SCAN+rVV10 relaxation of a slab, 4 runs (60 to 80 atoms): 110 to 1,303 s each on 16 vCPUs (AMD EPYC, Intel Xeon).", "r²SCAN+rVV10 levels of a slab (140 atoms): 431 s on 60 vCPUs (Intel Xeon)."]}